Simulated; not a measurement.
{"formula": "MoFeP", "space_group": "P2_1/m", "property": "relaxed structure and formation energy", "method": {"name": "r²SCAN", "program": "dft", "known_error": "On magnetic metals in our tests, it missed measured formation enthalpies by 0.08 eV per atom and volumes by 2% on average. Its competing phases and elements may have used any of our builds. Put on one zero, their energies agreed within 0.13 meV per atom in nine of ten, but about one magnetic run in fifty ended in another state."}, "notes": ["A learned potential took the relaxation's first steps, and DFT finished it. No distortion of lower symmetry was looked for, except any that an order of spins or orbitals brings, so the crystal may be unstable against one.", "The hull is built from a list of measured and predicted phases of these elements, in the same method. Most of those were relaxed by a learned potential and then loosely by DFT, which in a few left the potential's cell as it was.", "In our tests the cohesive energies of 22 transition metals missed by 0.4 eV per atom on average, and a compound carries its elements' errors in proportion.", "The states at the Fermi level are averaged over about 0.1 eV.", "A label such as Mo1 counts that element's sites, in the structure's order.", "The formation energy is relative to bcc Mo, ferromagnetic bcc Fe and black P (measured enthalpies usually start from red P or else from white P, which lies higher).", "r²SCAN puts the magnetic metals Cr, Fe and Co too low in energy beside many of their compounds, so one that has been made can seem unstable, most of all where that element is among its competing phases. In our tests, the formation energies of CoSb, Co₂P, Zr₂Co, HfCo₂, FeGe, FeSi and Cr₃Si lay about 0.1 to 0.2 eV per atom above measured ones, but those of Pt's alloys with Cr or Fe (CrPt₃, FePt, FePt₃ and Fe₃Pt) lay about as far below.", "r²SCAN can give a metal moments that are too large, or that the real one lacks, and can choose the wrong order."], "structure": {"cell": {"a": 5.846, "b": 3.675, "c": 10.113, "beta": 90.39}, "sites": [["Mo", "2e", 0.026, 0.25, 0.2107], ["Mo", "2e", 0.5283, 0.25, 0.1207], ["Mo", "2e", 0.6478, 0.25, 0.4164], ["Fe", "2e", 0.0144, 0.25, 0.5885], ["Fe", "2e", 0.139, 0.25, 0.9596], ["Fe", "2e", 0.6374, 0.25, 0.7076], ["P", "2e", 0.2324, 0.25, 0.4141], ["P", "2e", 0.2661, 0.25, 0.7518], ["P", "2e", 0.7667, 0.25, 0.9229]], "relaxed_in": "r²SCAN", "before_relaxation": {"source": "a calculated one from the Alexandria database", "space_group": "P2_1/m", "cell": {"a": 5.854, "b": 3.721, "c": 10.101, "beta": 90.33}, "sites": [["Mo", "2e", 0.0245, 0.25, 0.2123], ["Mo", "2e", 0.5302, 0.25, 0.119], ["Mo", "2e", 0.6508, 0.25, 0.4189], ["Fe", "2e", 0.0159, 0.25, 0.5878], ["Fe", "2e", 0.1404, 0.25, 0.9587], ["Fe", "2e", 0.6385, 0.25, 0.7086], ["P", "2e", 0.2341, 0.25, 0.4124], ["P", "2e", 0.2688, 0.25, 0.7506], ["P", "2e", 0.7663, 0.25, 0.919]]}}, "values": {"formation_energy_eV_per_atom": -0.432, "energy_above_hull_meV_per_atom": 41, "cohesive_energy_eV_per_atom": 4.99, "band_gap_eV": 0.0, "states_at_fermi_level_per_eV_per_atom": 0.53, "unenhanced_sommerfeld_coefficient_mJ_per_K2_per_mol_of_atoms": 1.26, "density_g_per_cm3": 8.38, "volume_Å3_per_atom": 12.07, "magnetic_order": "antiferromagnetic", "kind_of_order_is_decided_in_this_method": true, "net_moment_μB_per_formula_unit": 0.0, "dimensions_of_bonding": 3, "is_polar": false, "nearest_neighbours_Å": {"Fe–P": 2.18, "Mo–P": 2.38}, "neighbours": {"Mo1": "5 P (1 at 2.38, 2 at 2.54 and 2 at 2.59 Å), 7 Fe at 2.63 to 2.81 Å and 3 Mo (1 at 3.04, 1 at 3.05 and 1 at 3.08 Å) [1 more P at 3.27 Å]", "Mo2": "5 P (1 at 2.45, 2 at 2.54 and 2 at 2.56 Å), 5 Fe (2 at 2.71, 1 at 2.79 and 2 at 2.80 Å) and 5 Mo (1 at 3.04, 3 at 3.07 and 1 at 3.08 Å) [1 more P at 3.44 Å]", "Mo3": "5 P (1 at 2.43, 2 at 2.56 and 2 at 2.61 Å), 6 Fe at 2.70 to 2.95 Å and 4 Mo (2 at 3.04, 1 at 3.05 and 1 at 3.07 Å) [1 more P at 3.42 Å]", "Fe1": "4 P (1 at 2.18, 1 at 2.20 and 2 at 2.34 Å), 3 Fe (1 at 2.52 and 2 at 2.57 Å) and 5 Mo (2 at 2.70 and 3 at 2.75 Å) [FeP₄ tetrahedron, angles 102 to 115°]", "Fe2": "4 P (1 at 2.21, 1 at 2.23 and 2 at 2.25 Å), 2 Fe at 2.59 Å and 6 Mo at 2.63 to 2.80 Å [FeP₄ tetrahedron, angles 100 to 114°]", "Fe3": "4 P (1 at 2.22, 1 at 2.30 and 2 at 2.34 Å), 1 Fe at 2.52 Å and 7 Mo at 2.71 to 2.95 Å [FeP₄ tetrahedron, angles 97 to 115°]", "P1": "5 Fe (1 at 2.18 and 4 at 2.34 Å) and 4 Mo (1 at 2.38, 1 at 2.43 and 2 at 2.61 Å)", "P2": "3 Fe (1 at 2.20, 1 at 2.22 and 1 at 2.23 Å) and 6 Mo (4 at 2.54 and 2 at 2.56 Å) [PFe₃Mo₆ tricapped trigonal prism]", "P3": "4 Fe (1 at 2.21, 2 at 2.25 and 1 at 2.30 Å) and 5 Mo (1 at 2.45, 2 at 2.56 and 2 at 2.59 Å)"}, "lowest_mixture_of_other_formulas": [{"formula": "MoP", "space_group": "P-6m2", "share_of_atoms": 0.667, "formation_energy_eV_per_atom": -0.709, "structure_is_from": "the Materials Project"}, {"formula": "Fe", "share_of_atoms": 0.333}], "energy_above_that_mixture_meV_per_atom": 41}, "notes_on_the_results": {"notes": ["Through its 5 P, Mo1 shares edges with 5 Mo and 7 Fe, and corners with 11 Mo (Mo–P–Mo 121 to 140°) and 5 Fe. Through its 5 P, Mo2 shares edges with 7 Mo and 5 Fe, and corners with 8 Mo (Mo–P–Mo 134 to 140°) and 8 Fe. Through its 5 P, Mo3 shares edges with 6 Mo and 6 Fe, and corners with 7 Mo (Mo–P–Mo 121 to 140°) and 9 Fe. Through its 4 P, Fe1 shares edges with 5 Mo and 3 Fe, and corners with 8 Mo and 8 Fe (Fe–P–Fe 104 to 144°). Through its 4 P, Fe2 shares edges with 6 Mo and 2 Fe, and corners with 9 Mo and 7 Fe (Fe–P–Fe 109 to 125°). Through its 4 P, Fe3 shares edges with 7 Mo and 1 Fe, and corners with 5 Mo and 11 Fe (Fe–P–Fe 103 to 144°).", "Another structure of this formula, one from the Materials Project in space group Pnma, lies 25 meV per atom below the crystal. That structure has a formation energy of −0.457 eV per atom and 11.9 Å³ per atom, and is listed with 12 atoms in its primitive cell. On its own mesh of k-points, that structure's gap is zero in r²SCAN (a full calculation may find another magnetic order, and a gap that differs by about 1 eV). The Materials Project or the COD lists a sample in that space group."]}, "run_times": {"relaxation_and_ground_state": ["The learned potential PET-OMat, first guess at the structure, which DFT may not use (18 atoms): 13 s on 4 vCPUs (Intel Xeon).", "r²SCAN single point, 2 runs (18 atoms, 48 k-points, spin-polarised): 24 to 28 s each on 4 vCPUs (AMD EPYC).", "r²SCAN single point, 61 runs: from 10 s (18 atoms, 180 k-points, spin-polarised, light settings) to 3.0 min (36 atoms, 245 k-points, spin-polarised) on 16 vCPUs, summing to 52 min.", "r²SCAN relaxation, 8 runs (spin-polarised): from 51 s (18 atoms, 180 k-points, 6 steps) to 10 min (36 atoms, 100 k-points, 7 steps) on 16 vCPUs, summing to 20 min.", "r²SCAN single point, 2 runs (spin-polarised, light settings): 3.4 min (18 atoms, 210 k-points) and 4.9 min (36 atoms, 108 k-points) on 16 vCPUs.", "r²SCAN single point (36 atoms, 120 k-points, spin-polarised, light settings): 8.9 min on 32 vCPUs (Intel Xeon).", "r²SCAN single point with band energies (36 atoms, 240 k-points, bands at 165 k-points, spin-polarised): 4.8 min on 16 vCPUs (Intel Xeon).", "Together these used 28 vCPU-hours."]}}